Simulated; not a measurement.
{"material": "amorphous SiO₂/largely crystalline HfO₂ with an oxide layer of 75% Al and 25% La", "family": "dipole layers between amorphous silica and largely crystalline hafnia", "design": {"dopant": "Al", "codopant": "La", "share": 25}, "added_cations_1e14_per_cm2": {"Al": 5.44, "La": 1.81}, "method": "Learned potentials made this structure. NEP89 quenched the two films, and PET-MAD relaxed them, and then, with every mass set to 25 u, melted the middle of the stack at 5000 K, held it at 3200 K for 4.5 ps, cooled it to 1400 K in 9 ps and then to 100 K, and relaxed it. r²SCAN at 500 eV (PAW, Γ point, dipole correction) then relaxed it for up to 12 steps, towards 0.12 eV/Å. Atoms tagged 0 stayed where the potentials put them, and those tagged 2 moved as one body. The undoped stacks' and crystalline oxides' values were calculated beforehand in the DFT code, with the same PAW files. A threshold shift is the vacuum step of a blank, which is the same stack with a layer of HfO₂, less this stack's.", "check_against_measurements": "This method missed its check: for six elements, differences between mean shifts were 0.32 V off, where 0.25 was allowed and predicting no change gives 0.44. That supports a large change's direction, and not its size. The other quantities are unchecked. Measured with Al alone, in other stacks: +40 mV for each 10¹⁴/cm² (Suarez-Segovia et al., IEEE Electron Device Letters), and +0.12 V for 0.56 nm of its oxide (Zheng et al., IEEE Transactions on Electron Devices, 2022).", "limits": "There is no silicon channel, gate metal or fixed charge, and the layer was put at the interface by hand. The potentials have no explicit long-range electrostatics. PET-MAD's energies favour large dipoles more than r²SCAN's do, so it probably exaggerates differences between layers. The slab's free faces can set its gap. The melt's height is fixed by an assumed volume for each oxide, which the added thickness mostly repeats.", "note": "This is one small glass. Its step scatters from glass to glass by 0.6 to 1.2 V, depending on the layer, so only the mean of many is a prediction. A state's shares are as the DFT code divides it among the atoms, and another division would give other shares.", "zero_of_the_shifts": "The blank only adds HfO₂ to HfO₂, which should shift nothing, yet its vacuum step lies 0.26 ± 0.05 V from that of the stack with no layer, for an unknown cause. So the zero of these shifts is unsure by about that much, and those from the blank were mostly more negative than the measured ones. This layer's mean shift is negative from the blank and positive from the stack with no layer, so the calculation doesn't show which way it moves a threshold.", "threshold_shift_of_all_cells_V": {"mean": -0.22, "standard_error": 0.081, "cells": 126, "mean_from_the_stack_with_no_layer": 0.052}, "r2SCAN": {"vacuum_step_hafnia_less_silica_eV": -2.817, "slab_gap_eV": 3.836, "highest_filled_state_shares": {"Si": 0.03, "O": 0.96, "Hf": 0.0, "La": 0.0, "Al": 0.0}, "lowest_empty_state_shares": {"Si": 0.0, "O": 0.39, "Hf": 0.61, "La": 0.0, "Al": 0.0}, "threshold_shift_V": 1.212, "largest_force_left_eV_per_angstrom": 0.079, "dopants": {"Al": {"effective_coordination_number": 4.22, "oxygen_bond_angstrom": 1.794, "share_of_its_oxygens_on_Si": 0.33, "share_of_its_oxygens_on_Hf": 0.62}, "La": {"effective_coordination_number": 4.63, "oxygen_bond_angstrom": 2.405, "share_of_its_oxygens_on_Si": 0.64, "share_of_its_oxygens_on_Hf": 0.27}}, "Si_O_Si_bridges": 41, "oxygens_on_one_Si": 14, "O_O_bonds": 0}, "structure_from_the_learned_potentials": {"cell_angstrom": [10.5, 10.5, 29.0], "elements": "Si Si O O Si O O Si O Si Si Si O O O O Si Si O O O O Si O O O O O Si O Si O O O O O Si O Si O Si O O O O O O O O O Si O Si Si Si Si O Si O O O O O Si Si O O O O O O Si O Hf O Hf O O O O O O O O O Hf O Hf Hf O O O O O O Hf Hf O Hf Hf O O O O O O Hf Hf O Hf Hf Hf O O Hf O Hf O O Hf O Hf O O Hf Hf O Hf O O O O O O Hf O O O O Hf O Hf O O O La O O Al O Al O O O O Al Al Al Al O O O O La", "tags": "01100001000110100010110101011010010101101011100000010111000111101101010122212111112121121221121211112112222111212221222222221211222111221122111111111111111111111111", "positions_angstrom": [[4.136, 7.156, 6.411], [7.214, 10.341, 11.881], [7.766, 3.022, 11.246], [8.192, 3.64, 8.729], [0.783, 10.255, 6.063], [3.46, 0.611, 9.095], [5.888, 6.121, 8.629], [5.447, 6.404, 15.49], [10.328, 5.417, 8.008], [1.398, 2.364, 6.556], [1.23, 7.497, 5.982], [6.552, 8.75, 14.411], [7.765, 9.424, 10.642], [1.045, 3.868, 6.132], [2.835, 2.579, 10.431], [9.166, 0.664, 8.928], [3.33, 0.616, 7.487], [4.938, 7.411, 9.026], [5.806, 7.294, 14.209], [4.761, 0.127, 6.948], [2.286, 5.245, 17.935], [7.882, 5.189, 13.46], [5.347, 4.935, 7.607], [2.96, 0.122, 11.755], [4.253, 4.158, 8.516], [6.39, 9.485, 12.998], [7.31, 9.97, 7.164], [1.402, 6.608, 9.899], [8.85, 8.218, 10.715], [4.71, 5.647, 6.292], [8.82, 3.647, 10.241], [0.608, 2.029, 7.937], [0.932, 1.259, 5.427], [1.056, 0.606, 10.127], [3.703, 7.352, 7.97], [3.238, 5.014, 10.823], [5.804, 9.42, 7.232], [5.276, 3.376, 10.834], [8.782, 5.874, 12.291], [8.168, 1.87, 6.782], [10.492, 1.492, 9.325], [9.794, 10.191, 6.659], [6.175, 0.97, 11.354], [5.785, 9.454, 15.698], [2.26, 7.043, 12.253], [0.265, 6.257, 5.538], [1.03, 7.616, 7.611], [5.348, 8.243, 6.164], [2.071, 10.156, 7.081], [5.714, 8.797, 8.736], [7.937, 3.423, 7.156], [10.161, 2.766, 10.229], [8.584, 0.428, 7.406], [2.609, 0.972, 10.416], [3.907, 3.761, 10.095], [2.759, 6.542, 10.832], [6.418, 3.913, 6.979], [10.377, 4.962, 6.445], [2.784, 7.264, 5.554], [4.124, 7.377, 10.419], [10.146, 8.636, 11.555], [9.284, 5.006, 11.01], [10.055, 6.48, 13.187], [0.256, 6.779, 8.776], [2.346, 10.362, 13.253], [8.012, 7.1, 11.579], [2.973, 2.084, 6.858], [9.423, 7.566, 9.314], [0.846, 8.879, 5.212], [8.471, 0.521, 12.628], [8.918, 4.305, 6.201], [6.318, 2.542, 11.739], [3.583, 0.381, 23.724], [10.202, 7.379, 22.261], [6.069, 2.129, 21.961], [8.532, 2.266, 19.583], [6.066, 5.628, 21.968], [4.806, 7.434, 20.125], [4.444, 0.834, 16.959], [7.646, 7.147, 19.397], [2.406, 3.435, 15.513], [10.06, 7.405, 20.072], [0.817, 9.127, 21.968], [2.26, 4.027, 20.13], [0.815, 5.63, 21.974], [0.847, 7.464, 18.104], [6.736, 1.968, 18.599], [2.29, 2.13, 23.353], [3.594, 4.496, 16.557], [8.831, 3.878, 23.729], [8.792, 2.134, 21.765], [7.992, 3.844, 15.777], [2.068, 0.371, 19.674], [3.545, 2.136, 21.769], [4.81, 3.736, 20.225], [10.202, 3.879, 22.258], [3.28, 2.195, 19.625], [1.199, 9.191, 13.496], [0.786, 0.523, 18.142], [8.778, 9.027, 19.623], [6.067, 9.128, 21.965], [5.162, 5.49, 18.394], [10.005, 3.759, 20.077], [3.543, 9.127, 21.772], [3.58, 3.878, 23.727], [8.789, 5.628, 21.772], [2.288, 5.628, 23.358], [6.354, 0.326, 17.24], [7.519, 4.187, 19.298], [8.893, 5.596, 19.703], [2.288, 9.127, 23.356], [3.412, 9.216, 19.606], [8.831, 0.382, 23.719], [8.83, 7.379, 23.731], [7.537, 9.127, 23.354], [9.508, 1.976, 17.886], [10.205, 0.379, 22.252], [6.39, 3.878, 23.779], [3.54, 5.628, 21.771], [7.539, 2.13, 23.349], [3.58, 7.378, 23.726], [4.955, 0.38, 22.254], [6.392, 0.381, 23.779], [1.14, 3.877, 23.785], [3.491, 5.634, 19.678], [7.537, 5.628, 23.356], [3.489, 10.014, 14.329], [5.959, 7.435, 18.358], [1.142, 0.38, 23.779], [1.14, 7.381, 23.788], [6.389, 7.379, 23.781], [2.33, 7.318, 19.602], [9.558, 0.438, 20.024], [7.176, 9.445, 18.491], [4.952, 3.878, 22.253], [8.791, 9.125, 21.771], [10.114, 9.177, 18.146], [4.634, 8.912, 17.978], [0.817, 2.131, 21.965], [4.952, 7.377, 22.255], [3.979, 6.565, 16.133], [3.528, 9.803, 16.281], [5.455, 4.776, 15.215], [1.706, 0.603, 16.332], [4.283, 3.16, 17.927], [9.022, 6.39, 15.457], [6.22, 2.842, 13.315], [10.196, 2.113, 15.273], [1.444, 2.023, 15.208], [6.672, 6.744, 16.569], [0.729, 7.744, 12.581], [10.297, 5.478, 18.273], [8.14, 8.525, 14.772], [7.766, 0.954, 16.03], [2.145, 9.142, 17.808], [0.995, 4.111, 18.841], [8.796, 2.368, 16.25], [5.842, 3.694, 18.777], [6.894, 4.002, 14.382], [1.529, 2.454, 18.381], [4.539, 0.435, 20.092], [1.517, 1.195, 13.666], [0.383, 7.258, 16.239], [9.692, 10.411, 14.251]]}, "structure_after_r2SCAN": {"cell_angstrom": [10.5, 10.5, 29.0], "elements": "Si Si O O Si O O Si O Si Si Si O O O O Si Si O O O O Si O O O O O Si O Si O O O O O Si O Si O Si O O O O O O O O O Si O Si Si Si Si O Si O O O O O Si Si O O O O O O Si O Hf O Hf O O O O O O O O O Hf O Hf Hf O O O O O O Hf Hf O Hf Hf O O O O O O Hf Hf O Hf Hf Hf O O Hf O Hf O O Hf O Hf O O Hf Hf O Hf O O O O O O Hf O O O O Hf O Hf O O O La O O Al O Al O O O O Al Al Al Al O O O O La", "tags": "01100001000110100010110101011010010101101011100000010111000111101101010122212111112121121221121211112112222111212221222222221211222111221122111111111111111111111111", "positions_angstrom": [[4.136, 7.156, 6.411], [7.286, 10.48, 11.716], [7.758, 3.213, 11.254], [8.192, 3.64, 8.729], [0.783, 10.255, 6.063], [3.46, 0.611, 9.095], [5.888, 6.121, 8.629], [5.701, 6.538, 15.375], [10.328, 5.417, 8.008], [1.398, 2.364, 6.556], [1.23, 7.497, 5.982], [6.795, 8.871, 14.29], [7.758, 9.463, 10.533], [1.045, 3.868, 6.132], [2.86, 2.582, 10.443], [9.166, 0.664, 8.928], [3.33, 0.616, 7.487], [4.938, 7.411, 9.026], [6.059, 7.412, 14.084], [4.761, 0.127, 6.948], [2.596, 5.394, 17.809], [8.03, 5.227, 13.391], [5.347, 4.935, 7.607], [3.072, 0.072, 11.663], [4.253, 4.158, 8.516], [6.565, 9.67, 12.929], [7.31, 9.97, 7.164], [1.375, 6.67, 9.934], [8.861, 8.285, 10.67], [4.71, 5.647, 6.292], [8.848, 3.701, 10.213], [0.608, 2.029, 7.937], [0.932, 1.259, 5.427], [1.059, 0.632, 10.159], [3.703, 7.352, 7.97], [3.156, 5.022, 10.792], [5.804, 9.42, 7.232], [5.246, 3.497, 10.91], [8.872, 5.932, 12.199], [8.168, 1.87, 6.782], [10.491, 1.495, 9.326], [9.794, 10.191, 6.659], [6.21, 1.095, 11.24], [6.047, 9.566, 15.593], [2.309, 7.107, 12.244], [0.265, 6.257, 5.538], [1.03, 7.616, 7.611], [5.348, 8.243, 6.164], [2.071, 10.156, 7.081], [5.714, 8.797, 8.736], [7.937, 3.423, 7.156], [10.144, 2.759, 10.244], [8.584, 0.428, 7.406], [2.627, 0.983, 10.399], [3.894, 3.79, 10.096], [2.76, 6.566, 10.821], [6.418, 3.913, 6.979], [10.377, 4.962, 6.445], [2.784, 7.264, 5.554], [4.14, 7.366, 10.422], [10.128, 8.754, 11.55], [9.375, 5.08, 10.912], [10.155, 6.546, 13.071], [0.256, 6.779, 8.776], [2.516, 10.371, 13.175], [8.053, 7.155, 11.546], [2.973, 2.084, 6.858], [9.442, 7.601, 9.3], [0.846, 8.879, 5.212], [8.58, 0.727, 12.319], [8.918, 4.305, 6.201], [6.337, 2.645, 11.726], [3.884, 0.532, 23.579], [10.504, 7.53, 22.115], [6.37, 2.281, 21.815], [8.835, 2.416, 19.434], [6.367, 5.78, 21.822], [5.13, 7.592, 19.986], [4.735, 0.987, 16.813], [7.984, 7.295, 19.207], [2.625, 3.582, 15.37], [10.37, 7.558, 19.933], [1.118, 9.278, 21.823], [2.579, 4.173, 19.992], [1.116, 5.781, 21.828], [1.154, 7.617, 17.972], [7.037, 2.129, 18.449], [2.591, 2.281, 23.207], [3.847, 4.622, 16.39], [9.132, 4.029, 23.584], [9.093, 2.286, 21.619], [8.185, 3.911, 15.699], [2.388, 0.52, 19.507], [3.846, 2.287, 21.623], [5.133, 3.873, 20.078], [10.503, 4.03, 22.112], [3.591, 2.346, 19.465], [1.297, 9.285, 13.411], [1.089, 0.678, 17.98], [9.088, 9.185, 19.47], [6.368, 9.279, 21.82], [5.498, 5.646, 18.288], [10.313, 3.9, 19.945], [3.844, 9.278, 21.626], [3.882, 4.03, 23.581], [9.09, 5.779, 21.627], [2.59, 5.779, 23.212], [6.63, 0.464, 17.108], [7.833, 4.337, 19.153], [9.204, 5.741, 19.555], [2.589, 9.279, 23.21], [3.714, 9.365, 19.464], [9.132, 0.533, 23.574], [9.131, 7.53, 23.585], [7.838, 9.278, 23.208], [9.798, 2.092, 17.742], [10.506, 0.53, 22.106], [6.691, 4.029, 23.633], [3.841, 5.779, 21.625], [7.84, 2.281, 23.204], [3.881, 7.529, 23.58], [5.256, 0.531, 22.109], [6.693, 0.532, 23.633], [1.441, 4.028, 23.639], [3.811, 5.778, 19.524], [7.838, 5.779, 23.21], [3.675, 9.976, 14.211], [6.276, 7.602, 18.223], [1.443, 0.531, 23.633], [1.441, 7.532, 23.643], [6.69, 7.531, 23.636], [2.65, 7.465, 19.47], [9.864, 0.591, 19.902], [7.473, 9.592, 18.367], [5.253, 4.03, 22.108], [9.092, 9.276, 21.625], [10.424, 9.343, 18.016], [4.943, 9.082, 17.858], [1.118, 2.282, 21.82], [5.253, 7.528, 22.109], [4.25, 6.728, 16.041], [3.818, 9.936, 16.157], [5.677, 4.902, 15.132], [2.02, 0.77, 16.207], [4.582, 3.332, 17.776], [9.263, 6.479, 15.329], [6.31, 2.86, 13.328], [10.446, 2.238, 15.119], [1.692, 2.148, 15.054], [6.944, 6.878, 16.43], [0.788, 7.848, 12.491], [10.622, 5.607, 18.156], [8.388, 8.66, 14.607], [8.042, 1.052, 15.884], [2.446, 9.275, 17.667], [1.31, 4.262, 18.71], [9.061, 2.465, 16.118], [6.154, 3.859, 18.615], [7.07, 4.052, 14.312], [1.823, 2.609, 18.248], [4.859, 0.583, 19.957], [1.782, 1.27, 13.552], [0.618, 7.361, 16.143], [9.826, 10.627, 13.925]]}, "run_times": ["melt and quench of 2 cells with the learned potential PET-MAD, 64 runs (164 atoms): 3,128 to 5,920 s each on 4 vCPUs (AMD EPYC).", "r²SCAN relaxation, 128 runs (164 atoms): 128 to 1,549 s each on 16 vCPUs (AMD EPYC, Intel Xeon).", "HSE06 single point, 4 runs (164 atoms): 584 to 747 s each on 16 vCPUs (Intel Xeon)."]}